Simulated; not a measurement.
{"material": "OsSi2", "space_group": "C2/m (12)", "method": "Plane-wave PAW DFT in our DFT code, on a perfect, fully ordered crystal, which may really be disordered, or stable only at another pressure or temperature. The main method, r²SCAN, relaxed it at 0 K within its space group, and searched its primitive cell for a lower electronic or magnetic state. Its Fermi surface is in r²SCAN, PBEsol, LAK (the meta-GGA of Lebeda, Aschebrock and Kümmel), HSE06 and r²SCAN with spin–orbit coupling, all from that structure and any moments, with no further search. Spin–orbit coupling is left out unless it's named. The interpolated bands were cut into sheets at a row of energies, for a thermal mean at 295 K, and Chambers's formula was summed over the electrons' semiclassical orbits on them, without magnetic breakdown. Except in any section on phonons, the scattering isn't calculated. Every state is assumed to have either the same mean free path λ or the same relaxation time, whose size then cancels from the weak-field Hall coefficient.", "definitions": "The Hall tensor R is that of E = (R B) × J, and is negative for electrons. Its mean is a third of its trace. The Hall density is 1/|eR|, from that mean, and counts the carriers only for a single round pocket. ρλ is the resistivity times an equal path, and its mean is that of the mean conductivity. The Hall mobility is the size of the mean R over the mean resistivity, so in an anisotropic metal it mixes directions. It's left out where the anisotropy is extreme, or puts it above the mobility for every choice of axes. The ballistic conductance is per area of the named plane. x lies along a, y in the plane of a and b, and z at right angles to both.", "tests": "Our tests, as shares of a Hall tensor's largest component (or of 0.5e-10 m³/C, if that is more), for assumed scattering: in the main method, finer meshes and sheets moved about 4,000 metals' tensors at 0 K by a median 0.3%, about one in 100 by over 10%, and the worst by 56%. Our own sum over the triangles stands in for the orbits where the usual sheets failed, where ρλ differs over tenfold between directions, or where the tensors at 0 and 295 K lie very far apart. In PBEsol, VASP with BoltzTraP2 repeated 131 cells of up to 8 atoms within a median 2.5% for equal paths and 5% for equal times, though a tenth were over about 20% off, and the worst 73%. The finer settings moved the mean transverse magnetoresistance at 100 T nm by a median 0.3% of itself and up to 20%, where it's over 0.001%. HSE06's k-mesh is twice as coarse as the others', and neither it nor the phonons' meshes were tested.", "lab_check": "Our Hall coefficients missed their lab check, which was fixed beforehand for equal paths. In 15 nonmagnetic compounds at room temperature, two of them silicides and none an aluminide, the main method's differed from the measured ones by a median 59%, with one sign wrong, and 5 of 14 elements' signs were wrong too. For equal times the compounds' differed by 57%, with no sign wrong. With the phonons' own scattering they differed by 39%, with no sign wrong, in the 14 that gave a value. Most of the measurements are of films or were read off figures, and three doubtful ones were left out. Other studies of three of our worst misses, which we looked for only afterwards, differ from those used by up to tenfold and lie nearer to ours, so these figures may overstate our errors up to twofold.", "doubts": ["Some of these results are doubtful; see the notes after them."], "with_the_phonons'_scattering": "Its phonons weren't calculated, so its stability is unchecked too.", "Hall_coefficient_at_295_K_for_assumed_scattering_1e-10_m3_C": {"r²SCAN": {"equal_mean_free_paths": {"xx": 0.764, "xz": 48.9, "yy": 53.2, "zx": 53.7, "zz": -57.5, "mean": -1.2}, "equal_relaxation_times": {"xx": -20.5, "xz": 48.9, "yy": 31.4, "zx": 57.2, "zz": -75.8, "mean": -21.6}}, "PBEsol": {"equal_mean_free_paths": {"xx": 0.556, "xz": 26.6, "yy": 16.0, "zx": 30.4, "zz": -28.3, "mean": -3.9}, "equal_relaxation_times": {"xx": -7.53, "xz": 25.6, "yy": 11.8, "zx": 30.3, "zz": -34.5, "mean": -10.1}}, "LAK": {"equal_mean_free_paths": {"xx": -9.26, "xz": 90.7, "yy": 98.9, "zx": 103.0, "zz": -115.0, "mean": -8.56}, "equal_relaxation_times": {"xx": -50.1, "xz": 88.4, "yy": 53.6, "zx": 109.0, "zz": -147.0, "mean": -47.9}}, "r²SCAN with spin–orbit coupling": {"equal_mean_free_paths": {"xx": 4.62, "xz": 72.8, "yy": 60.0, "zx": 82.2, "zz": -81.9, "mean": -5.76}, "equal_relaxation_times": {"xx": -32.2, "xz": 70.1, "yy": 23.5, "zx": 85.1, "zz": -110.0, "mean": -39.7}}}, "no_result": {"HSE06": "It has a gap, or at least no Fermi surface that could be resolved at 0 K."}, "its_mean_for_equal_paths": {"sign": "All 4 methods with a value have it negative, though they share that assumption.", "range_across_methods_1e-10_m3_C": 7.36, "as_percent_of_their_mean_size": 150.0}, "from_that_mean": {"PBEsol": {"sign": "as of electrons", "Hall_density_1e22_per_cm3": 1.6, "Hall_density_per_atom": 0.227, "Hall_mobility_for_each_nm_of_path_cm2_V_s": 0.572}}, "by_band_in_r²SCAN_for_equal_paths": {"about": "The bands near the Fermi level, upwards in energy, but for those with next to no part. Two that a screw axis sticks together on a face of the zone count as one.", "bands": [{"percent_of_the_conductivity": 57.2, "part_of_the_mean_Hall_coefficient_1e-10_m3_C": 69.8}, {"percent_of_the_conductivity": 42.8, "part_of_the_mean_Hall_coefficient_1e-10_m3_C": -71.0}]}, "magnetoresistance": {"about": "The rise of the resistivity in a field, in % and to no finer than 0.001, for equal paths. It depends only on the field times the path. A mean is over fields and currents along x, y and z. These values have no lab check.", "transverse_mean": {"r²SCAN": {"100 T nm": 1.6, "1000 T nm": 95.0}, "PBEsol": {"100 T nm": 1.0, "1000 T nm": 61.0}, "LAK": {"100 T nm": 2.2, "1000 T nm": 120.0}, "r²SCAN with spin–orbit coupling": {"100 T nm": 2.0, "1000 T nm": 110.0}}, "longitudinal_mean": {"r²SCAN": {"100 T nm": 0.52, "1000 T nm": 11.0}, "PBEsol": {"100 T nm": 0.39, "1000 T nm": 10.0}, "LAK": {"100 T nm": 0.64, "1000 T nm": 11.0}, "r²SCAN with spin–orbit coupling": {"100 T nm": 0.63, "1000 T nm": 12.0}}, "in_r²SCAN_at_100_T_nm": {"field along x": {"current along x": 0.73, "current along y": 2.0, "current along z": 1.8}, "field along y": {"current along x": 2.0, "current along y": 0.53, "current along z": 1.9}, "field along z": {"current along x": 1.1, "current along y": 1.1, "current along z": 0.28}}}, "Fermi_surface": {"r²SCAN": {"rho_lambda_1e-16_ohm_m2": {"xx": 203.0, "xz": 71.3, "yy": 154.0, "zx": 71.3, "zz": 107.0, "mean": 120.0}, "mean_speed_1e5_m_s": 2.59, "ballistic_conductance_1e15_S_m2": {"(001)": 0.0801, "(100)": 0.0404, "(010)": 0.0523, "(110)": 0.0503, "(101)": 0.0596, "(011)": 0.0594, "(111)": 0.056}}, "PBEsol": {"rho_lambda_1e-16_ohm_m2": {"xx": 115.0, "xz": 40.9, "yy": 88.1, "zx": 40.9, "zz": 61.6, "mean": 68.1}, "mean_speed_1e5_m_s": 3.16, "ballistic_conductance_1e15_S_m2": {"(001)": 0.141, "(100)": 0.0703, "(010)": 0.0917, "(110)": 0.0881, "(101)": 0.104, "(011)": 0.104, "(111)": 0.0983}}, "LAK": {"rho_lambda_1e-16_ohm_m2": {"xx": 320.0, "xz": 109.0, "yy": 250.0, "zx": 109.0, "zz": 169.0, "mean": 193.0}, "mean_speed_1e5_m_s": 2.31, "ballistic_conductance_1e15_S_m2": {"(001)": 0.0497, "(100)": 0.0256, "(010)": 0.0324, "(110)": 0.0311, "(101)": 0.0375, "(011)": 0.0368, "(111)": 0.0347}}, "r²SCAN with spin–orbit coupling": {"rho_lambda_1e-16_ohm_m2": {"xx": 268.0, "xz": 96.4, "yy": 188.0, "zx": 96.4, "zz": 136.0, "mean": 148.0}, "mean_speed_1e5_m_s": 2.33, "ballistic_conductance_1e15_S_m2": {"(001)": 0.065, "(100)": 0.0311, "(010)": 0.0426, "(110)": 0.0408, "(101)": 0.048, "(011)": 0.0482, "(111)": 0.0452}}}, "at_0_K": {"Hall_coefficient_1e-10_m3_C": {"r²SCAN": {"equal_mean_free_paths": {"xx": 4.4, "xz": 47.2, "yy": 66.2, "zx": 52.7, "zz": -52.4, "mean": 6.05}, "equal_relaxation_times": {"xx": -23.2, "xz": 49.5, "yy": 40.3, "zx": 58.1, "zz": -81.7, "mean": -21.5}}, "PBEsol": {"equal_mean_free_paths": {"xx": 2.16, "xz": 28.1, "yy": 14.3, "zx": 32.4, "zz": -27.9, "mean": -3.8}, "equal_relaxation_times": {"xx": -7.62, "xz": 25.7, "yy": 12.5, "zx": 31.1, "zz": -34.4, "mean": -9.85}}, "LAK": {"equal_mean_free_paths": {"xx": 15.0, "xz": 105.0, "yy": 152.0, "zx": 121.0, "zz": -114.0, "mean": 17.9}, "equal_relaxation_times": {"xx": -64.8, "xz": 108.0, "yy": 75.9, "zx": 129.0, "zz": -195.0, "mean": -61.5}}, "HSE06": "It has a gap, or at least no Fermi surface that could be resolved at 0 K.", "r²SCAN with spin–orbit coupling": {"equal_mean_free_paths": {"xx": 20.0, "xz": 74.0, "yy": 95.4, "zx": 84.4, "zz": -70.8, "mean": 14.9}, "equal_relaxation_times": {"xx": -37.4, "xz": 74.8, "yy": 42.6, "zx": 89.9, "zz": -126.0, "mean": -40.3}}}, "largest_change_of_a_component_with_finer_meshes_and_sheets_in_r²SCAN": {"equal_mean_free_paths": {"1e-10_m3_C": 0.18, "percent_of_the_largest_component": 0.3}, "equal_relaxation_times": {"1e-10_m3_C": 0.1, "percent_of_the_largest_component": 0.1}}}, "copper_calculated_likewise": {"Hall_coefficient_at_295_K_1e-10_m3_C": {"with_the_phonons'_scattering": {"r²SCAN": -0.399, "PBEsol": -0.389, "RPBE": -0.477}, "equal_mean_free_paths": {"r²SCAN": -0.357, "PBEsol": -0.358, "LAK": -0.35, "HSE06": -0.375}, "equal_relaxation_times": {"r²SCAN": -0.452, "PBEsol": -0.453, "LAK": -0.444, "HSE06": -0.472}}, "transverse_magnetoresistance_at_100_T_nm_percent": {"r²SCAN": 0.027, "PBEsol": 0.027, "LAK": 0.027, "HSE06": 0.028}}, "structure_in_r²SCAN": {"conventional_cell": {"lengths_A": [8.6426, 2.9975, 7.4854], "angles_deg": [90.0, 118.93, 90.0]}, "primitive_vectors_A": [[4.3213, -1.4987, 0.0], [4.3213, 1.4987, 0.0], [-3.6211, 0.0, 6.5513]], "fractional_sites": [["Os", 0.1552, 0.1552, 0.2022], ["Os", 0.8448, 0.8448, 0.7978], ["Si", 0.1421, 0.1421, 0.5282], ["Si", 0.8579, 0.8579, 0.4718], ["Si", 0.394, 0.394, 0.101], ["Si", 0.606, 0.606, 0.899]]}, "notes_on_the_results": {"doubts": ["In LAK its Fermi surface is small, so a slight shift of its bands or slight doping could change these values greatly.", "It has a gap, or nearly one, in HSE06, so it may be no metal. A hybrid's coarse mesh can open a false gap.", "For a field along at least one axis, the Hall coefficient's sign depends on the scattering.", "In r²SCAN its bands' parts of the mean Hall coefficient for equal paths nearly cancel, so unequal scattering could change even its sign.", "In r²SCAN its ρλ differs 3.5-fold between directions, so a polycrystal's Hall coefficient can lie far from this mean."]}, "run_times": ["r²SCAN relaxation of the crystal, with a search for lower electronic states, in our DFT code (6 atoms): 682 s on 32 vCPUs (Intel Xeon).", "r²SCAN Fermi sheets at 295 K, with their orbits in a magnetic field, in our DFT code (6 atoms): 53 s on 16 vCPUs (Intel Xeon).", "r²SCAN Fermi sheets at 0 K, with their orbits in a magnetic field, in our DFT code, 2 runs (6 atoms): 35 to 82 s each on 16 vCPUs (AMD EPYC, AMD EPYC 9755).", "PBEsol Fermi sheets at 295 K, with their orbits in a magnetic field, in our DFT code (6 atoms): 29 s on 16 vCPUs (AMD EPYC).", "PBEsol Fermi sheets at 0 K, with their orbits in a magnetic field, in our DFT code (6 atoms): 29 s on 16 vCPUs (Intel Xeon).", "LAK Fermi sheets at 295 K, with their orbits in a magnetic field, in our DFT code (6 atoms): 43 s on 16 vCPUs (Intel Xeon).", "LAK Fermi sheets at 0 K, with their orbits in a magnetic field, in our DFT code (6 atoms): 65 s on 16 vCPUs (Intel Xeon).", "HSE06 Fermi sheets at 295 K, with their orbits in a magnetic field, in our DFT code (6 atoms): 65 s on 16 vCPUs (AMD EPYC).", "HSE06 Fermi sheets at 0 K, with their orbits in a magnetic field, in our DFT code (6 atoms): 81 s on 16 vCPUs (AMD EPYC 9755).", "r²SCAN with spin–orbit coupling Fermi sheets at 295 K, with their orbits in a magnetic field, in our DFT code (6 atoms): 259 s on 16 vCPUs (Intel Xeon).", "r²SCAN with spin–orbit coupling Fermi sheets at 0 K, with their orbits in a magnetic field, in our DFT code (6 atoms): 91 s on 16 vCPUs (AMD EPYC)."]}